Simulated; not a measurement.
{"series": "desorption of a group V dimer, as the strain changes (reaction: 2 Sb (top layer) → Sb₂(g) + a dimer vacancy; crystal: Si; face: (001)-2×1; cover of the other sites: none; at the two atoms of one dimer (bare Sb and bare Sb))", "what_changes": "the strain", "about": "These values are gathered from the members' own records, and the series may have further members that aren't given here. A pair of members is compared in the methods that have both. The methods disagree on it if two put it in opposite orders, each by more than any stated margin, and it's otherwise too close to tell if one is within that margin. Signs are counted likewise. A percentage is null where the mean size is within the margin. Agreement between methods doesn't show that they're right.", "quantities": [{"quantity": "the largest rise on the whole way from the reactants to the products, any desorption included, in eV", "methods_and_checks": ["Plane-wave PAW DFT on slabs in the DFT code, with no zero-point terms. A learned potential proposed the structures, r²SCAN+rVV10 converged them, and any other method is a single point on those. This sort of step hasn't been checked against measurements. Where 17 of our saddles' energies from the gas were set against experiments, mostly for small molecules on silicon and metals, r²SCAN+rVV10 was off by 0.38 eV on average (70% of their mean size), and too low in 16. On the same structures the error was 0.30 eV (55%) in rev-vdW-DF2, 0.28 eV (51%) in RPBE. RPBE has no dispersion term, so can put a state that dispersion binds, as it does a large adsorbed molecule, far too high. The methods' agreement is therefore also counted without it."], "members": [{"member": "strained by −3.0% in its plane", "note": "No path was found."}, {"member": "none", "note": "No saddle was found. Its own record lists a doubt. The program warned of one of its states in RPBE.", "r²SCAN+rVV10": 5.68, "HSE06-D3(BJ)": 6.42, "rev-vdW-DF2": 5.21, "RPBE": 4.42}, {"member": "strained by +3.0% in its plane", "note": "No saddle was found.", "r²SCAN+rVV10": 5.93, "HSE06-D3(BJ)": 6.39, "rev-vdW-DF2": 5.39, "RPBE": 4.59}], "agreement": {"margin": 0.03, "all methods but RPBE": {"on_each_member's_sign": {"agree": 2, "disagree": 0}, "on_each_pair's_order": {"agree": 0, "disagree": 0, "too_close_to_tell": 1}}, "all methods": {"on_each_member's_sign": {"agree": 2, "disagree": 0}, "on_each_pair's_order": {"agree": 0, "disagree": 0, "too_close_to_tell": 1}}, "HSE06-D3(BJ) against r²SCAN+rVV10": {"on_each_member's_sign": {"agree": 2, "disagree": 0}, "on_each_pair's_order": {"agree": 0, "disagree": 0, "too_close_to_tell": 1}, "mean_difference": 0.6, "mean_absolute_difference_as_percent_of_the_mean_size": 10.3, "mean_absolute_difference_in_changes_between_members_as_percent_of_their_mean_size": 112.0}, "rev-vdW-DF2 against r²SCAN+rVV10": {"on_each_member's_sign": {"agree": 2, "disagree": 0}, "on_each_pair's_order": {"agree": 1, "disagree": 0}, "mean_difference": -0.505, "mean_absolute_difference_as_percent_of_the_mean_size": 8.7, "mean_absolute_difference_in_changes_between_members_as_percent_of_their_mean_size": 28.0}, "RPBE against r²SCAN+rVV10": {"on_each_member's_sign": {"agree": 2, "disagree": 0}, "on_each_pair's_order": {"agree": 1, "disagree": 0}, "mean_difference": -1.3, "mean_absolute_difference_as_percent_of_the_mean_size": 22.4, "mean_absolute_difference_in_changes_between_members_as_percent_of_their_mean_size": 32.0}}}, {"quantity": "the reaction energy, in eV", "methods_and_checks": ["Plane-wave PAW DFT on slabs in the DFT code, with no zero-point terms. A learned potential proposed the structures, r²SCAN+rVV10 converged them, and any other method is a single point on those. This sort of step hasn't been checked against measurements. Where 17 of our saddles' energies from the gas were set against experiments, mostly for small molecules on silicon and metals, r²SCAN+rVV10 was off by 0.38 eV on average (70% of their mean size), and too low in 16. On the same structures the error was 0.30 eV (55%) in rev-vdW-DF2, 0.28 eV (51%) in RPBE. RPBE has no dispersion term, so can put a state that dispersion binds, as it does a large adsorbed molecule, far too high. The methods' agreement is therefore also counted without it."], "members": [{"member": "strained by −3.0% in its plane", "note": "Its own record lists a doubt. The program warned of one of its states in rev-vdW-DF2.", "r²SCAN+rVV10": 4.78, "HSE06-D3(BJ)": 5.67, "rev-vdW-DF2": 4.55}, {"member": "none", "note": "Its own record lists a doubt. The program warned of one of its states in RPBE.", "r²SCAN+rVV10": 5.68, "HSE06-D3(BJ)": 6.42, "rev-vdW-DF2": 5.21, "RPBE": 4.42}, {"member": "strained by +3.0% in its plane", "r²SCAN+rVV10": 5.93, "HSE06-D3(BJ)": 6.39, "rev-vdW-DF2": 5.39, "RPBE": 4.59}]}]}